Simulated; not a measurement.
{"formula": "BaSrLaBiO6", "space_group": "P-1", "property": "effective masses", "method": {"name": "r²SCAN without spin–orbit coupling or phonons, as the bare bands' conductivity masses, averaged over each edge's carriers at 300 K", "program": "The DFT code and BoltzTraP2 26.3.1", "known_error": "We have no test on bands as narrow as its holes', whose masses depend strongly on the functional, and whose real carriers often hop as small polarons, while in our tests the electrons' masses of 12 semiconductors were 8% off HSE06's."}, "notes": ["A carrier's mass is the harmonic mean over directions.", "The distance to the next band is the least at one k-point, among the states within 0.1 eV of the edge.", "Coordinates of k are in the reciprocal axes of the conventional cell.", "The remaining notes are on the crystal's structure and ground state.", "The gap in r²SCAN is typically 20 to 30% too narrow, by our tests."], "caution": "Some of these results are doubtful; see the notes after them.", "values": {"electron_mass_mₑ": 0.61, "electron_masses_by_direction_mₑ": {"at 10° from the normal to the ab plane": 0.54, "at 11° from [110]": 0.62, "at 15° from [1−10]": 0.68}, "electron_density_of_states_mass_mₑ": 0.66, "effective_density_of_conduction_states_at_300_K_per_cm3": 1.3e+19, "conduction_bottom_at": "Γ", "distance_to_the_next_conduction_band_eV": 0.06, "hole_mass_mₑ": 4.4, "hole_masses_by_direction_mₑ": {"at 4° from [1−10]": 2.9, "at 5° from c": 4.3, "at 7° from [110]": 10}, "hole_density_of_states_mass_mₑ": 6.2, "effective_density_of_valence_states_at_300_K_per_cm3": 3.8e+20, "valence_top_at": "zone-boundary point k = (0, 0.5, −0.5)", "distance_to_the_next_valence_band_eV": 0.01}, "structure": {"cell": {"a": 6.12, "b": 6.2, "c": 8.705, "alpha": 90.3, "beta": 90.54, "gamma": 89.92}, "sites": [["Ba", "2i", 0.0079, 0.5333, 0.75], ["Sr", "2i", 0.4875, 0.0401, 0.7519], ["La", "1a", 0, 0, 0], ["La", "1h", 0.5, 0.5, 0.5], ["Bi", "1b", 0, 0, 0.5], ["Bi", "1e", 0.5, 0.5, 0], ["O", "2i", 0.1003, 0.0134, 0.2669], ["O", "2i", 0.1987, 0.2705, 0.547], ["O", "2i", 0.2244, 0.303, 0.9627], ["O", "2i", 0.2728, 0.8033, 0.5547], ["O", "2i", 0.3138, 0.7807, 0.947], ["O", "2i", 0.4237, 0.5462, 0.234]], "relaxed_in": "r²SCAN", "starting_structure": "a calculated one from the Materials Project"}, "ground_state": {"method": "r²SCAN", "program": "dft", "energy_above_hull_meV_per_atom": 11, "magnetic_order": "none"}, "notes_on_the_results": {"notes": ["A check of the slopes at some points suggests that the interpolation makes the holes about 10% too heavy.", "The remaining notes are on the crystal's structure and ground state.", "Learned potentials relaxed some other structures of this formula and put them higher, and DFT didn't calculate them, so one may still be lower."]}, "run_times": {"this_property": ["r²SCAN single point with band energies, 5 runs (20 atoms, 36 k-points): from 13 s (bands at 76 k-points) to 56 s (bands at 320 k-points) on 16 vCPUs (AMD EPYC), summing to 2.5 min.", "BoltzTraP2, band interpolation and Boltzmann transport (20 atoms, 12 bands, 591 irreducible k-points): 9 s on 4 vCPUs (Intel Xeon).", "Together these used 40 vCPU-minutes."]}}